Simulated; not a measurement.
{"formula": "Zr2Ir3Al9", "space_group": "Cmcm", "property": "optical response and colour of a metal", "method": {"name": "r²SCAN", "program": "dft", "known_error": "In our tests on 21 metals, its reflectance near 633 nm missed the measured one by 4 percentage points in the median, but by 19 to 28 in copper, TiN and AuAl₂, and in an earlier test by 38 in VN."}, "notes": ["The spectrum is that of independent particles, without local fields or spin–orbit coupling. The free electrons' damping isn't calculated, but taken as 0.1 eV. The transitions between bands are smeared by 0.1 eV, and their lifetimes, which would smooth peaks and dips, are left out.", "A reflectance is a flat surface's at normal incidence, and the colour is that of its mirror reflection in daylight. They and ε are means over polarisations. The film is free-standing and has that mean ε, and the sunlight is AM1.5G. The sphere is far smaller than the wavelength, and a value for a range is a mean over photon energy."], "caution": "Some of these results are doubtful; see the notes after them.", "structure": {"cell": {"a": 12.867, "b": 7.463, "c": 9.191}, "sites": [["Zr", "8g", 0.1609, 0.1675, 0.25], ["Ir", "4a", 0, 0, 0], ["Ir", "8e", 0.3272, 0, 0], ["Al", "4c", 0, 0.8751, 0.25], ["Al", "8f", 0, 0.3323, 0.0553], ["Al", "8g", 0.107, 0.5541, 0.25], ["Al", "16h", 0.1681, 0.1666, 0.5757]], "relaxed_in": "r²SCAN", "starting_structure": "a guess, made by putting other elements into another crystal's structure, and relaxing or resizing it with learned potentials"}, "values": {"unscreened_plasma_energy_of_free_electrons_eV": null, "polarisation_of_plasmon_and_onset": "none, as they are those of the mean ε", "lowest_plasmon_eV": null, "interband_onset_eV": null, "reflectance_percent": {"450 nm": 49, "550 nm": 51, "633 nm": 55, "650 nm": 55}, "permittivity_at_633_nm": {"ε1": 12, "ε2": 28}, "interband_ε2": {"0.5 eV": 15, "0.75 eV": 15, "1 eV": 18, "1.25 eV": 25, "1.5 eV": 25, "2 eV": 28, "3 eV": 20, "5 eV": 11}, "colour_CIELAB": {"L*": 77, "a*": 2, "b*": 2, "C*": 3}, "sunlight_absorbed_by_an_opaque_piece_percent": 48, "daylight_through_a_10_nm_film_percent": 19, "width_of_hyperbolic_range_eV": 0.0, "absorption_of_a_small_sphere_in_water_um2_per_um3": {"400 to 700 nm": 9.9, "700 to 1350 nm": 2.8}, "mean_interband_ε2_from_800_to_2500_nm": 20}, "ground_state": {"method": "r²SCAN", "program": "dft", "energy_above_hull_meV_per_atom": 0, "magnetic_order": "none"}, "notes_on_the_results": {"notes": ["In this method it is a semimetal, whose few free carriers depend on how the Fermi level is smeared. Their plasma energy comes out about 1.3 eV (1.1 along a, 1.3 along b and 1.3 along c), which is too rough to count as a value, and the plasmon gets none either.", "Up to 8 eV, the mean ε₂ of the transitions between bands has a local peak of 28 at 1.9 eV. It is already over 1 at 0.3 eV, the lowest energy that is looked at, so no onset is given.", "At 633 nm, depending on the polarisation, it reflects 56% along a, 55% along b and 52% along c, a contrast of 4 points.", "The absorption of a small sphere of it in water has no strong, clear peak between 0.5 and 5 eV, but rises to 48 μm² per μm³ by 5 eV. The sphere's plasmon needs ε₁ near −3.5 and a small ε₂.", "From 3.21 eV to 5.31 eV, ε₁ is negative for one polarisation and positive for another. But to count as hyperbolic it has to be larger in size than ε₂ in both, and no such range is 0.05 eV wide. Within that stretch it comes nearest at 4.72 eV, where ε is −2.5 + 10i along a, −0.87 + 10i along b and 2.4 + 12i along c."]}, "run_times": {"this_property": ["r²SCAN single point with independent-particle optics (28 atoms, 144 k-points, 36-point k-mesh for the optics, 286 bands, k·p interpolation between the k-points): 82 s on 16 vCPUs (AMD EPYC)."]}}